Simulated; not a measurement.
{"material": "amorphous Ta₅₀Bi₂₆Al₁₄W₁₀ oxide", "family": "optical oxide films and glasses", "design": {"base": "Ta", "second": "Bi", "second_percent": 26, "third": "W", "third_percent": 10, "fourth": "Al", "fourth_percent": 14}, "nominal_atomic_percent": {"Al": 4.44, "Bi": 8.25, "O": 68.25, "Ta": 15.87, "W": 3.17}, "method": "One cell of this glass, which learned potentials quenched from the melt and DFT then relaxed. One cell's values scatter about the glass's. Springs kept the hot anions from pairing. So fast a quench leaves more disorder than a real glass has, and the composition may really crystallise or unmix. VASP then calculated the cells in r²SCAN+rVV10 at one k-point, without spin. A cell counts as relaxed if no force is over 0.15 eV/Å. A learned potential proposes how the ions follow a strain or a field, and directions in which it slides are pinned. That can leave one cell's modulus a fifth too high. The moduli are Voigt's averages, an upper bound. Neighbours are counted within 1.32 times the cation's usual distance to its three nearest anions, and their means are over the cations. The mean bond length averages each kind of bond's median. The formation energy is from the elements' crystals and molecules, whose runs had their own cutoff and k-meshes, with no correction. The electrons' responses are plain r²SCAN's. ε∞ and the Born charges are from our DFT code, by perturbation theory on a 3×3×3 mesh, and the ions' part of κ from its r²SCAN+rVV10 forces at one k-point. For the charges and the ions' part, our DFT code first relaxed each cell's atoms and volume again, in r²SCAN+rVV10. ε∞, the other values and any relaxed structure shown are of the cells as VASP had relaxed them. The spectrum is VASP's, of independent electrons on a 2×2×2 mesh, with the empty bands raised by HSE06's shift. Tauc's line is fitted where α is 30,000 to 200,000 per cm, and no gap is given where it ends well below the cells' lowest transitions. The index is at 633 nm, from our DFT code's ε∞, with that spectrum's dispersion.", "check_against_measurements": {"summary": "Against measurements on dense films and bulk glasses of oxides and oxynitrides, this method's mean error, and its root-mean-square error in a change, were: density 1% low and 5% (45 cases); Young's modulus 18% low and 21% (29 cases); index 1% high and 3% (34 cases); dielectric constant κ 3% low and 37% (76 cases); Tauc gap 13% low and 23% (31 cases, and 1 with no value). Over amorphous materials of all sorts, they were 1% high and 2% for 50 bond lengths, and 1% high and 13% for 53 coordination numbers. No formation energy or thermal conductivity was compared. Those cases had ε∞, the Born charges and the forces from VASP, so the index and κ with our DFT code's haven't been compared with measurements.", "properties": {"density": {"bar": "met", "least_change_taken_as_resolved": "12%"}, "Young's modulus": {"bar": "missed, with an error in a change of 21% (23% among films), against a bar of 11% and 64% for predicting no change", "least_change_taken_as_resolved": "26%"}, "refractive index": {"bar": "missed, with an error in a change of 4.1% among films, against a bar of 3.5% and 19% for predicting no change", "least_change_taken_as_resolved": "7%"}, "dielectric constant κ": {"bar": "missed, with an error in a change of 37% (45% among films), against a bar of 15% and 90% for predicting no change", "least_change_taken_as_resolved": "57%"}, "Tauc gap": {"bar": "missed, with an error in a change of 23%, against a bar of 9% and 39% for predicting no change", "least_change_taken_as_resolved": "26%"}, "mean bond length": {"bar": "missed, with an error in a change of 2.7% among films, against a bar of 2% and 22% for predicting no change", "least_change_taken_as_resolved": "4%"}, "mean coordination number": {"bar": "missed, with an error in a change of 13% (15% among films), against a bar of 10% and 69% for predicting no change", "least_change_taken_as_resolved": "17%"}}}, "atoms_in_the_cell": {"Al": 4, "Bi": 8, "O": 67, "Ta": 16, "W": 3}, "density_g_per_cm3": 7.185, "youngs_modulus_gpa": 75.177, "mean_coordination": 5.194, "mean_bond_length_angstrom": 1.99, "formation_energy_ev_per_atom": -2.633, "static_dielectric_constant": 20.723, "refractive_index": 2.102, "tauc_gap_ev": 4.119, "bulk_modulus_gpa": 54.663, "shear_modulus_gpa": 29.579, "electronic_dielectric_constant": 4.219, "hse06_gap_between_levels_at_gamma_ev": 4.302, "failures": [], "structure_from_the_learned_potential": {"cubic_cell_side_angstrom": 11.398, "positions_angstrom": {"Al": [[5.523, 5.652, 8.213], [9.195, 7.66, 9.948], [2.016, 10.257, 11.38], [9.038, 8.966, 7.592]], "Bi": [[0.498, 0.959, 2.879], [3.085, 7.85, 9.671], [2.332, 3.662, 8.896], [8.226, 6.259, 5.432], [6.333, 1.139, 6.137], [2.701, 3.829, 1.457], [1.298, 5.424, 4.788], [4.88, 4.691, 5.321]], "O": [[6.158, 2.307, 8.215], [2.36, 2.373, 7.167], [7.703, 7.124, 10.713], [10.048, 10.299, 7.265], [6.776, 4.947, 6.382], [7.784, 8.74, 6.419], [10.279, 8.818, 10.702], [5.29, 4.004, 2.713], [4.112, 6.481, 0.773], [10.034, 6.037, 10.21], [10.404, 2.956, 11.214], [7.773, 9.638, 3.477], [4.21, 4.818, 7.368], [6.402, 2.811, 11.056], [8.18, 9.012, 9.111], [7.356, 0.924, 4.148], [8.338, 4.609, 4.126], [3.119, 11.36, 0.794], [6.893, 4.729, 8.872], [3.909, 9.197, 7.665], [8.86, 2.744, 9.024], [6.641, 7.043, 4.273], [10.148, 11.046, 4.762], [1.008, 1.156, 5.092], [7.922, 2.54, 6.384], [6.609, 5.128, 0.74], [3.666, 0.252, 6.225], [4.152, 7.919, 3.198], [5.371, 1.726, 1.628], [8.019, 10.159, 0.014], [3.848, 3.007, 10.289], [1.023, 2.808, 2.139], [3.148, 1.055, 3.513], [9.987, 1.876, 3.491], [0.48, 5.412, 6.754], [1.185, 6.741, 9.053], [2.605, 3.704, 4.764], [5.254, 10.313, 2.612], [10.412, 6.895, 3.762], [11.38, 6.675, 0.99], [1.268, 10.823, 7.18], [1.422, 4.631, 11.342], [9.29, 4.868, 7.433], [6.263, 10.346, 8.142], [5.434, 8.721, 10.579], [2.49, 8.565, 0.428], [7.965, 3.01, 2.102], [0.464, 10.718, 0.605], [10.049, 9.083, 1.948], [4.851, 2.527, 5.437], [10.115, 0.354, 10.199], [9.874, 7.475, 8.129], [6.31, 7.867, 1.61], [11.286, 4.177, 9.209], [9.405, 0.121, 1.787], [5.932, 0.222, 10.52], [4.982, 6.258, 9.8], [1.34, 8.304, 2.881], [10.026, 4.685, 1.629], [2.327, 10.023, 9.647], [3.933, 0.723, 8.902], [11.123, 4.242, 4.261], [5.719, 7.198, 7.374], [2.226, 5.68, 2.519], [5.444, 9.387, 5.137], [10.721, 1.6, 7.542], [1.165, 1.925, 9.636]], "Ta": [[9.67, 3.734, 3.216], [6.115, 8.596, 3.339], [4.265, 0.377, 2.178], [9.985, 10.414, 0.207], [8.721, 11.278, 3.526], [5.918, 8.949, 6.86], [2.83, 1.878, 5.472], [10.72, 2.016, 9.555], [6.722, 9.959, 10.082], [3.045, 10.846, 7.903], [11.111, 0.181, 6.449], [10.939, 4.775, 11.348], [5.291, 1.871, 9.793], [11.087, 5.908, 8.335], [6.036, 6.8, 11.382], [2.98, 7.355, 1.934]], "W": [[11.096, 7.73, 2.379], [7.972, 3.706, 7.817], [6.401, 3.43, 1.441]]}}, "structure_relaxed_by_dft": {"cubic_cell_side_angstrom": 11.333, "positions_angstrom": {"Al": [[5.509, 5.575, 8.124], [9.134, 7.606, 9.889], [1.985, 10.225, 11.293], [8.988, 8.949, 7.553]], "Bi": [[0.518, 0.922, 2.837], [3.09, 7.805, 9.59], [2.362, 3.683, 8.841], [8.207, 6.233, 5.441], [6.323, 1.118, 6.106], [2.705, 3.803, 1.474], [1.334, 5.423, 4.769], [4.88, 4.667, 5.22]], "O": [[6.177, 2.315, 8.163], [2.328, 2.409, 7.091], [7.632, 7.073, 10.624], [9.913, 10.344, 7.242], [6.722, 4.924, 6.436], [7.748, 8.673, 6.37], [10.202, 8.765, 10.659], [5.319, 3.97, 2.744], [4.046, 6.409, 0.762], [9.955, 5.982, 10.146], [10.379, 2.911, 11.18], [7.708, 9.546, 3.412], [4.163, 4.748, 7.309], [6.47, 2.738, 11.003], [8.108, 8.951, 9.056], [7.344, 0.868, 4.129], [8.282, 4.549, 4.151], [3.091, 0.011, 0.73], [6.866, 4.709, 8.891], [3.878, 9.161, 7.615], [8.835, 2.738, 9.002], [6.574, 6.971, 4.279], [10.133, 10.889, 4.693], [1.01, 1.163, 5.044], [7.917, 2.533, 6.34], [6.572, 5.063, 0.72], [3.636, 0.253, 6.16], [4.094, 7.839, 3.204], [5.365, 1.716, 1.62], [7.936, 10.095, 0.035], [3.884, 3.03, 10.289], [0.971, 2.82, 2.125], [3.119, 1.061, 3.452], [9.945, 1.824, 3.536], [0.575, 5.344, 6.767], [1.19, 6.699, 9.054], [2.657, 3.719, 4.659], [5.182, 10.207, 2.572], [10.266, 6.875, 3.768], [11.258, 6.678, 0.99], [1.235, 10.736, 7.098], [1.433, 4.623, 11.291], [9.258, 4.862, 7.406], [6.227, 10.321, 8.085], [5.345, 8.643, 10.512], [2.458, 8.549, 0.426], [7.985, 2.956, 2.112], [0.45, 10.697, 0.607], [9.976, 9.13, 1.983], [4.838, 2.498, 5.367], [10.042, 0.34, 10.078], [9.847, 7.468, 8.075], [6.245, 7.766, 1.592], [11.244, 4.136, 9.169], [9.33, 0.2, 1.721], [5.82, 0.193, 10.487], [4.9, 6.182, 9.712], [1.299, 8.262, 2.906], [10.009, 4.647, 1.672], [2.283, 10.014, 9.568], [3.918, 0.793, 8.795], [11.081, 4.21, 4.32], [5.65, 7.15, 7.331], [2.156, 5.649, 2.514], [5.402, 9.357, 5.105], [10.71, 1.656, 7.478], [1.216, 1.89, 9.598]], "Ta": [[9.642, 3.686, 3.255], [6.059, 8.517, 3.317], [4.241, 0.361, 2.125], [9.907, 10.392, 0.178], [8.703, 11.172, 3.468], [5.876, 8.898, 6.822], [2.834, 1.879, 5.415], [10.705, 2.017, 9.489], [6.647, 9.887, 10.033], [3.002, 10.811, 7.858], [11.04, 0.215, 6.383], [10.885, 4.741, 11.307], [5.288, 1.881, 9.747], [11.028, 5.871, 8.289], [5.967, 6.718, 11.292], [2.92, 7.32, 1.917]], "W": [[10.979, 7.723, 2.393], [7.925, 3.685, 7.797], [6.417, 3.375, 1.451]]}}, "run_times": ["r²SCAN response to a field in our DFT code, 8 runs (97 to 98 atoms): 40 to 49 s each on one H100.", "r²SCAN+rVV10 relaxation in our DFT code, 4 runs (97 to 98 atoms): 75 to 109 s each on 8 vCPUs (AMD EPYC).", "r²SCAN+rVV10 force constants in our DFT code, along moves proposed by the learned potential PET-MAD-S 1.6, 4 runs (97 to 98 atoms): 169 to 349 s each on 8 vCPUs (AMD EPYC, Intel Xeon)."]}